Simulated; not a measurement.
{"formula": "NaPbErCl6", "space_group": "P-31c", "property": "refractive index and optical absorption", "method": {"name": "r²SCAN+rVV10 by independent particles, moved to HSE06's gap, without excitons, local fields, phonons or spin–orbit coupling", "program": "our DFT code", "known_error": "We have no test with 4f electrons held in the core, and in our tests on 54 other crystals with direct gaps over 1.2 eV, it missed the refractive index measured below the gap by 3% on average."}, "notes": ["If p, d or f levels of Pb form a band edge, spin–orbit coupling mixes them, which can shrink the spread between polarisations. The 4f electrons of Er are held in the core, so every transition from or to them is missing, and the real crystal can absorb light below these onsets.", "The onsets share the error of HSE06's gap. In our tests on ten halides of Tl or Pb, HSE06 without spin–orbit coupling missed the measured gap by 0.3 eV on average, either way.", "In our tests on five halides of Tl or Pb, HSE06's gap with the coupling was 0.4 to 1.0 eV narrower than the measured one.", "The remaining notes are on the crystal's structure and ground state.", "Er is calculated as trivalent, with its 4f electrons held in the core, so their moment and levels are left out. Its PAW file is pslibrary's, regenerated with an added f projector that was set by agreement with VASP.", "The gap in r²SCAN+rVV10 is usually too narrow, but the 4f levels that are left out, above all Pr's and Tb's, can really lie inside a wide gap, and make the real one narrower still.", "With spin–orbit coupling a gap in r²SCAN+rVV10 is usually too narrow, so it needn't be nearer the real one than the gap without.", "The ground state's values with spin–orbit coupling are our DFT code's without it, plus the changes that VASP finds in r²SCAN, since our DFT code can't add it with our PAW files that hold 4f electrons in the core."], "caution": "Some of these results are doubtful; see the notes after them.", "values": {"refractive_index_at_long_wavelengths": 1.83, "electronic_permittivity": 3.37, "refractive_index_at_589_nm": 1.88, "refractive_index_at_589_nm_by_polarisation": {"across c": 1.88, "along c": 1.87}, "birefringence_at_long_wavelengths": 0.015, "birefringence_at_589_nm": 0.015, "abbe_number": 27, "onset_of_direct_absorption_at_1_per_μm_eV": 5.24, "onset_above_band_gap_eV": 0.25, "onset_of_direct_absorption_at_10_per_μm_eV": 5.41, "direct_absorption_at_589_nm_per_μm": 0, "efficiency_of_an_ideal_solar_cell_0.5_μm_thick_by_direct_absorption_percent": 0.0}, "structure": {"cell": {"a": 6.87, "c": 12.235}, "sites": [["Na", "2c", "1/3", "2/3", 0.25], ["Pb", "2b", 0, 0, 0], ["Er", "2d", "2/3", "1/3", 0.25], ["Cl", "12i", 0.0151, 0.3604, 0.6288]], "relaxed_in": "r²SCAN+rVV10", "starting_structure": "a calculated one from the Alexandria database"}, "ground_state": {"method": "r²SCAN+rVV10", "program": "our DFT code", "energy_above_hull_meV_per_atom": 21, "magnetic_order_without_4f_moments": "none"}, "notes_on_the_results": {"notes": ["Every transition is moved up by 0.60 eV, which makes the least direct gap 5.17 eV, as in HSE06. The band gap in HSE06 is 4.99 eV, and without phonons nothing is absorbed between the two.", "The transition across r²SCAN+rVV10's least direct gap, at Γ, is allowed: its Kane energy 2|p|²/m is 1.18 eV, as a mean over polarisations (0.00 across c and 3.5 along c). Another strong transition lies only 0.10 eV higher, and isn't counted.", "Some polarisation reaches 1 per μm at 5.19 eV, and at 5.28 eV all of them do, a spread of 0.09 eV. By axis, it is first reached at 5.28 eV across c and 5.19 eV along c.", "Up to 12 eV, the mean ε₂, smoothed by 0.1 eV, has peaks of 4.2 at 5.7 eV, 5.0 at 6.7 eV and 2.2 at 9.2 eV.", "Spin–orbit coupling, which is left out, narrows the least direct gap by an estimated 0.86 eV, and may move the onsets by as much.", "The remaining notes are on the crystal's structure and ground state.", "The ground state's band edges weren't searched for again with spin–orbit coupling, so its gap with that may be too wide."]}, "run_times": {"this_property": ["Our DFT code, HSE06 single point with band energies (18 atoms, 12 k-points, bands at 4 k-points): 1.7 min on 16 vCPUs (Intel Xeon).", "Our DFT code, r²SCAN+rVV10 single point with independent-particle optics (18 atoms, 48 k-points, 175 bands, k·p interpolation between the k-points): 41 s on 4 vCPUs (AMD EPYC).", "Our DFT code, r²SCAN+rVV10 single point with independent-particle optics (18 atoms, 48 k-points, 1 k-point for the optics, 60 empty bands): 20 s on 4 vCPUs (AMD EPYC).", "Together these used 31 vCPU-minutes."]}}